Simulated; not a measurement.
{"material": "amorphous Zr₂Al₂O₇", "defect": "N in place of O", "method": "These results are calculated by density functional theory, in the hybrid HSE06 unless a key names another functional. The film is modelled by 6 periodic cells, with no surface, which were chosen from 8 for a low energy and a wide gap. First the learned potential PET-MAD-S 1.6 quenched them from the melt at about 60 K/ps, with springs to keep hot anions from pairing. r²SCAN then aged each by keeping whichever of over 100 local disturbances lowered it, and r²SCAN+rVV10 relaxed it to zero stress. Plain r²SCAN then relaxed its atoms once more. Each site is a random O atom of a cell. The film only relaxes about the defect, and isn't melted or annealed with it, so an impurity that was there during growth may be bonded otherwise. Our plane-wave PAW DFT code relaxed each charge at fixed volume and spin, first in r²SCAN (500 eV) from distorted starts and from the neighbouring charges' structures, and then in HSE06 (450 eV) from the best of those, at Γ. Spin–orbit coupling and zero-point motion are left out. Charged cells have Kumagai and Oba's correction, and vertical levels that of Gake et al., both in our own code, with the film's dielectric constants from perturbation theory in r²SCAN, at Γ in one to three of its cells.", "known_error": "In our tests, mostly on vacancies, H and main-group guests in oxides and nitrides, a site's thermodynamic level in HSE06 moved by 0.05 eV in VASP at the same structures (root mean square), by 0.2 in a cell four times as large, and by 0.2 with 60% more starts, which moved a mean of six sites by 0.1. Most hardly moved, and a few by 1 eV or more. Those starts moved HSE06's vertical levels by 0.4 eV, and formation energies in both HSE06 and r²SCAN by 0.2, apart from two sites in Si₃N₄. Where we compared them, HSE06's gaps of such cells lay from about 1.5 eV under measured ones (SiO₂ and AlN) to about 1 over (Nb₂O₅), so whether a level near an edge is in a real film's gap isn't settled.", "check_against_measurements": "In HSE06, eleven vertical levels in amorphous oxides were 0.9 eV from measured absorption, photoemission and detrapping energies (root mean square), which misses our bar of 0.6, though an absorption also has the attraction that these leave out. The error in a change was 1.2 eV, against 2.1 for predicting none. HSE06's thermodynamic levels in two silicate glasses failed against redox potentials in melts: under 80% of pairs were in order, and changes were worse than predicting none. A melt compensates each charge and these cells don't, and the errors follow the defect's charge, by about 1 eV for each unit.", "definitions": "A level is the Fermi level at which two relaxed charges are equal in energy, whatever barrier lies between them. A vertical level keeps the atoms of its first charge, and has no attraction between electron and hole. Each method's edges are its own highest filled and lowest empty levels of the same cell with nothing added. They can be tail states, and they and the film's own traps can lie on the miscoordinated atoms that a fast quench leaves. U is the level at which a charge gains an electron less that at which it loses one. It is given only at sites where every carrier is on or beside the defect, so its mean needn't be the difference of the mean levels. A carrier counts as spread if under about half of it lies in a sphere of 15 atoms' volume. So small a cell can't hold a shallow, hydrogen-like state. A state with no unpaired electron is spin-restricted. Each method has its own state of each charge, which is the lowest that it found, except that one with a spread carrier has to be 0.7 eV lower to count, and one with a carrier trapped elsewhere 0.5 eV. Charges that weren't tried can be lower, as the film itself can trap further carriers. A bond is any contact within 0.45 Å of the covalent radii's sum that no third atom bridges at over 80°. Formation energies have the Fermi level at the method's own valence edge, and exchange atoms with N₂ molecules and O₂ molecules. They leave out what the glass itself gained, where undoing the defect shows a gain. An atom's spin or share is that in its Voronoi cell.", "charges_tried": ["+1", "0", "−1"], "site": "5 of 6", "place_angstrom": [4.63, 10.39, 7.67], "bonds_of_the_O_that_was_there_in_r2scan": "Zr at 2.05, Zr at 2.05, Zr at 2.10 Å", "the_host_cells_atoms_by_number_of_bonds_in_r2scan": {"Al": {"4": 6, "5": 8, "6": 6}, "O": {"2": 1, "3": 45, "4": 22, "5": 2}, "Zr": {"5": 1, "6": 5, "7": 12, "8": 2}}, "structure_before_relaxing_made_from_the_r2scan_host": {"lattice_angstrom": [[10.869, -0.009, 0.049], [-0.009, 10.993, -0.006], [0.049, -0.006, 10.431]], "positions_angstrom": {"Al1": [4.54, 2.2, 2.85], "Al2": [7.23, 6.58, 1.4], "Al3": [8.77, 4.85, 7.53], "Al4": [7.01, 7.08, 8.87], "Al5": [2.07, 6.8, 0.19], "Al6": [7.71, 7.57, 6.02], "Al7": [2.4, 2.73, 5.15], "Al8": [10.61, 6.17, 1.85], "Al9": [3.78, 3.19, 8.09], "Al10": [0.81, 1.35, 6.95], "Al11": [2.2, 9.69, 9.17], "Al12": [6.32, 4.21, 2.94], "Al13": [1.89, 7.08, 7.37], "Al14": [0.9, 4.27, 7.18], "Al15": [6.48, 4.08, 9.86], "Al16": [10.73, 0.27, 9.33], "Al17": [2.63, 1.6, 0.32], "Al18": [9.0, 5.16, 4.29], "Al19": [6.86, 0.26, 3.56], "Al20": [4.09, 6.06, 8.89], "O21": [10.3, 10.08, 3.22], "O22": [1.22, 5.75, 6.29], "O23": [7.69, 0.36, 1.95], "O24": [5.91, 7.18, 5.48], "O25": [10.47, 1.78, 8.33], "O26": [1.42, 1.98, 3.73], "O27": [4.53, 3.98, 2.56], "O28": [9.18, 8.86, 5.87], "O29": [0.25, 7.78, 7.9], "O30": [10.21, 2.39, 2.43], "O31": [8.55, 1.32, 4.14], "O32": [1.42, 8.1, 5.55], "O33": [4.32, 8.1, 2.23], "O34": [5.29, 10.44, 3.0], "O35": [7.63, 3.9, 8.44], "O36": [5.32, 7.36, 8.68], "O37": [1.88, 6.07, 2.02], "O38": [0.51, 9.73, 10.02], "O39": [10.82, 4.63, 1.04], "O40": [3.54, 6.63, 4.18], "O41": [6.42, 0.64, 5.35], "O42": [9.19, 2.91, 10.43], "O43": [3.74, 6.48, 6.97], "O44": [0.26, 7.19, 0.34], "O45": [8.87, 6.48, 2.0], "O46": [2.47, 8.55, 0.35], "O47": [7.41, 9.53, 4.18], "O48": [6.85, 8.86, 7.02], "O49": [2.08, 10.28, 2.38], "O50": [0.95, 1.31, 10.34], "O51": [6.52, 2.17, 9.91], "O52": [3.2, 10.86, 10.04], "O53": [3.78, 2.18, 9.52], "O54": [10.35, 4.6, 8.26], "O55": [3.42, 3.81, 6.41], "O56": [3.84, 1.22, 1.6], "O57": [3.95, 1.98, 4.45], "O58": [6.32, 2.14, 3.16], "O59": [8.75, 4.31, 5.85], "O60": [2.49, 1.23, 6.31], "O61": [0.74, 2.95, 6.05], "O62": [5.01, 1.94, 7.36], "O63": [8.09, 3.92, 3.42], "O64": [10.67, 5.2, 3.64], "O65": [2.02, 3.2, 0.94], "O66": [2.32, 4.39, 4.16], "O67": [6.96, 5.92, 10.2], "O68": [0.12, 7.64, 2.97], "O69": [9.61, 9.98, 8.11], "O70": [7.2, 0.06, 8.56], "O71": [9.12, 0.4, 10.19], "O72": [4.91, 4.48, 8.81], "O73": [3.83, 6.16, 0.27], "O74": [8.26, 1.65, 6.8], "O75": [1.89, 3.52, 8.45], "O76": [9.44, 9.06, 1.13], "O77": [2.25, 6.23, 8.94], "O78": [1.17, 10.76, 7.96], "O79": [8.04, 6.51, 7.5], "O80": [5.61, 10.26, 0.19], "O81": [6.89, 3.91, 1.23], "O82": [6.0, 4.2, 4.88], "O83": [10.73, 0.31, 5.83], "O84": [6.07, 6.02, 2.65], "O85": [2.76, 8.61, 7.89], "O86": [4.41, 9.47, 5.24], "O87": [7.09, 8.33, 1.95], "O88": [8.47, 6.82, 4.56], "O89": [7.97, 8.31, 9.63], "Zr90": [5.14, 0.71, 9.17], "Zr91": [10.55, 0.92, 3.88], "Zr92": [4.37, 0.57, 5.95], "Zr93": [3.9, 10.02, 1.46], "Zr94": [7.96, 10.5, 6.7], "Zr95": [8.28, 1.89, 8.83], "Zr96": [4.37, 5.26, 5.45], "Zr97": [0.68, 9.19, 1.63], "Zr98": [0.15, 9.37, 6.51], "Zr99": [9.99, 8.29, 9.5], "Zr100": [1.05, 3.66, 2.59], "Zr101": [7.61, 10.09, 0.36], "Zr102": [0.35, 3.29, 9.92], "Zr103": [8.88, 8.44, 3.13], "Zr104": [4.71, 8.46, 6.99], "Zr105": [7.42, 2.65, 5.23], "Zr106": [8.27, 2.4, 1.75], "Zr107": [3.98, 5.94, 2.19], "Zr108": [5.53, 8.5, 3.76], "Zr109": [1.43, 6.46, 4.34], "N110": [4.63, 10.39, 7.67]}}, "gap_in_hse06_ev": 4.98, "gap_in_r2scan_ev": 3.8, "levels": [{"charges": "+1/0", "above_valence_edge_in_hse06_ev": 2.73, "below_conduction_edge_in_hse06_ev": 2.25, "above_valence_edge_in_r2scan_ev": 1.68}, {"charges": "0/−1", "above_valence_edge_in_hse06_ev": 1.47, "below_conduction_edge_in_hse06_ev": 3.5, "above_valence_edge_in_r2scan_ev": 0.74}, {"charges": "+1/−1", "above_valence_edge_in_hse06_ev": 2.1, "below_conduction_edge_in_hse06_ev": 2.87, "above_valence_edge_in_r2scan_ev": 1.21}], "vertical_levels": [{"from_charge": "0", "to_charge": "+1", "above_valence_edge_in_hse06_ev": -0.01, "below_conduction_edge_in_hse06_ev": 4.99, "notes_on_hse06": ["Here it lies within the valence band."]}, {"from_charge": "0", "to_charge": "−1", "above_valence_edge_in_hse06_ev": 3.39, "below_conduction_edge_in_hse06_ev": 1.59}, {"from_charge": "−1", "to_charge": "0", "above_valence_edge_in_hse06_ev": -0.06, "below_conduction_edge_in_hse06_ev": 5.04, "notes_on_hse06": ["Here it lies within the valence band."]}], "u_by_charge_in_hse06_ev": {"0": -1.25}, "states_in_hse06": [{"charge": "+1", "unpaired_electrons": 0, "carriers": "on or beside the defect", "lowest_of_the_charges_tried_at_fermi_levels": "below 2.10 eV", "formation_energy_in_hse06_ev": 2.78, "formation_energy_in_r2scan_ev": 3.77, "correction_included_in_hse06_ev": 0.15, "bonds_of_the_added_N": "O at 1.46, Al at 1.89, Zr at 2.28, Zr at 2.29, Zr at 2.32 Å", "new_bonds_between_anions": ["O62–N110 at 1.46 Å"], "unpaired_electrons_tried_in_either_method": [0, 2], "starts": {"HSE06": 1, "r²SCAN": 11}, "largest_force_ev_per_angstrom": 0.018, "relaxed_positions_of_atoms_that_moved_over_0.15_angstrom": {"Al1": [4.56, 2.22, 2.67], "Al9": [3.5, 3.4, 8.35], "Al11": [2.72, 10.23, 8.39], "Al17": [2.59, 1.44, 0.3], "O24": [6.02, 7.28, 5.4], "O26": [1.31, 2.04, 3.82], "O34": [5.19, 10.52, 3.12], "O37": [1.89, 5.87, 2.1], "O41": [6.37, 0.72, 5.22], "O43": [3.87, 6.36, 6.97], "O46": [2.41, 8.4, 0.95], "O47": [7.47, 9.61, 4.05], "O49": [2.04, 10.64, 2.18], "O52": [3.19, 10.66, 10.04], "O53": [3.58, 1.95, 9.25], "O55": [3.56, 3.5, 6.57], "O56": [4.1, 1.23, 1.3], "O57": [3.88, 1.93, 4.24], "O60": [2.44, 1.02, 6.08], "O61": [0.86, 2.97, 6.2], "O62": [5.05, 0.82, 7.33], "O65": [2.03, 3.02, 1.0], "O66": [2.42, 4.31, 4.33], "O70": [7.19, 0.01, 8.74], "O72": [4.8, 4.48, 8.98], "O74": [8.1, 1.64, 6.85], "O75": [1.79, 3.81, 8.63], "O77": [2.32, 6.45, 8.96], "O80": [5.63, 10.13, 0.3], "O85": [2.85, 8.64, 7.67], "O86": [4.36, 9.3, 5.13], "Zr90": [5.18, 0.64, 9.44], "Zr92": [4.3, 0.33, 5.46], "Zr96": [4.19, 5.03, 5.45], "Zr104": [4.81, 8.36, 6.88], "Zr108": [5.72, 8.5, 3.72], "N110": [4.41, 10.53, 7.6]}}, {"charge": "0", "unpaired_electrons": 1, "carriers": "on or beside the defect", "formation_energy_in_hse06_ev": 5.51, "formation_energy_in_r2scan_ev": 5.45, "bonds_of_the_added_N": "Zr at 2.09, Zr at 2.11, Zr at 2.20 Å", "atoms_with_most_spin": [{"atom": "N110", "spin": 0.82}], "other_minima": [{"uncorrected_energy_over_this_in_hse06_ev": 0.25, "unpaired_electrons": 1}], "unpaired_electrons_tried_in_either_method": [1], "starts": {"HSE06": 2, "r²SCAN": 17}, "largest_force_ev_per_angstrom": 0.018, "relaxed_positions_of_atoms_that_moved_over_0.15_angstrom": {"O24": [5.98, 7.28, 5.39], "Zr96": [4.21, 5.1, 5.38]}}, {"charge": "−1", "unpaired_electrons": 0, "lowest_of_the_charges_tried_at_fermi_levels": "above 2.10 eV", "formation_energy_in_hse06_ev": 6.98, "formation_energy_in_r2scan_ev": 6.19, "correction_included_in_hse06_ev": 0.07, "bonds_of_the_added_N": "Al at 1.87, Zr at 2.09, Zr at 2.11, Zr at 2.14 Å", "unpaired_electrons_tried_in_either_method": [0], "starts": {"HSE06": 1, "r²SCAN": 8}, "largest_force_ev_per_angstrom": 0.017, "relaxed_positions_of_atoms_that_moved_over_0.15_angstrom": {"Al11": [2.72, 10.12, 8.48], "O32": [1.29, 8.1, 5.4], "O37": [1.88, 5.9, 2.04], "O46": [2.44, 8.39, 0.84], "O49": [2.06, 10.46, 2.31], "O53": [3.7, 2.04, 9.46], "O85": [2.7, 8.56, 7.69], "Zr96": [4.22, 5.14, 5.41], "Zr108": [5.65, 8.6, 3.78], "N110": [4.4, 10.4, 7.72]}}]}